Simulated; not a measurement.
{"material": "amorphous SiO₂/largely crystalline HfO₂ with an oxide layer of 50% Ca and 50% Sn", "family": "dipole layers between amorphous silica and largely crystalline hafnia", "design": {"dopant": "Sn", "codopant": "Ca", "share": 50}, "added_cations_1e14_per_cm2": {"Ca": 3.63, "Sn": 3.63}, "method": "Learned potentials made this structure. NEP89 quenched the two films, and PET-MAD relaxed them, and then, with every mass set to 25 u, melted the middle of the stack at 5000 K, held it at 3200 K for 4.5 ps, cooled it to 1400 K in 9 ps and then to 100 K, and relaxed it. r²SCAN at 500 eV (PAW, Γ point, dipole correction) then relaxed it for up to 12 steps, towards 0.12 eV/Å. Atoms tagged 0 stayed where the potentials put them, and those tagged 2 moved as one body. The undoped stacks' and crystalline oxides' values were calculated beforehand in the DFT code, with the same PAW files. A threshold shift is the vacuum step of a blank, which is the same stack with a layer of HfO₂, less this stack's.", "check_against_measurements": "This method missed its check: for six elements, differences between mean shifts were 0.32 V off, where 0.25 was allowed and predicting no change gives 0.44. That supports a large change's direction, and not its size. The other quantities are unchecked. No measured shift was compared for Ca. No measured shift was compared for Sn.", "limits": "There is no silicon channel, gate metal or fixed charge, and the layer was put at the interface by hand. The potentials have no explicit long-range electrostatics. PET-MAD's energies favour large dipoles more than r²SCAN's do, so it probably exaggerates differences between layers. The slab's free faces can set its gap. The melt's height is fixed by an assumed volume for each oxide, which the added thickness mostly repeats.", "note": "This is one small glass. Its step scatters from glass to glass by 0.6 to 1.2 V, depending on the layer, so only the mean of many is a prediction. A state's shares are as the DFT code divides it among the atoms, and another division would give other shares.", "zero_of_the_shifts": "The blank only adds HfO₂ to HfO₂, which should shift nothing, yet its vacuum step lies 0.26 ± 0.05 V from that of the stack with no layer, for an unknown cause. So the zero of these shifts is unsure by about that much, and those from the blank were mostly more negative than the measured ones.", "threshold_shift_of_all_cells_V": {"mean": -0.522, "standard_error": 0.074, "cells": 123, "mean_from_the_stack_with_no_layer": -0.273}, "r2SCAN": {"vacuum_step_hafnia_less_silica_eV": -0.69, "slab_gap_eV": 2.94, "highest_filled_state_shares": {"Si": 0.0, "O": 0.95, "Hf": 0.05, "Sn": 0.0, "Ca": 0.0}, "lowest_empty_state_shares": {"Si": 0.03, "O": 0.57, "Hf": 0.03, "Sn": 0.33, "Ca": 0.04}, "threshold_shift_V": -1.242, "largest_force_left_eV_per_angstrom": 0.118, "dopants": {"Ca": {"effective_coordination_number": 5.39, "oxygen_bond_angstrom": 2.357, "share_of_its_oxygens_on_Si": 0.45, "share_of_its_oxygens_on_Hf": 0.64}, "Sn": {"effective_coordination_number": 5.21, "oxygen_bond_angstrom": 2.038, "share_of_its_oxygens_on_Si": 0.42, "share_of_its_oxygens_on_Hf": 0.47}}, "Si_O_Si_bridges": 40, "oxygens_on_one_Si": 16, "O_O_bonds": 0}, "structure_from_the_learned_potentials": {"cell_angstrom": [10.5, 10.5, 29.0], "elements": "Si O O O O Si Si O O O Si O Si O O Si Si O Si Si O O O O O O O Si O O Si O O O O O O O Si O Si Si O O Si O Si O O O O Si O O O O Si O O O Si O O Si O O Si O O Si Si Si O Hf Hf O O O O O O O O Hf O Hf O O O O O Hf O Hf O Hf O O O O O Hf Hf O O Hf Hf O O O O O Hf Hf O O O O Hf Hf O O O O Hf Hf O O O O Hf Hf O O Hf Hf O Hf Hf O O O Hf O O O O O Sn O Sn Ca Sn O Ca O O O O O Sn O Ca Ca", "tags": "00000101101101110010101010110010110000110110010101101101111000011010010022122212111111222121212112212111221211122211112212211211122222211221221111111111111111111111", "positions_angstrom": [[2.89, 8.423, 5.969], [7.888, 6.806, 6.317], [8.286, 2.009, 7.296], [9.665, 8.575, 5.821], [4.387, 8.602, 5.394], [1.324, 10.372, 16.61], [6.776, 9.222, 8.851], [3.648, 3.108, 10.753], [0.438, 5.06, 13.686], [8.072, 8.752, 7.987], [9.656, 9.002, 11.681], [2.24, 6.36, 12.078], [1.938, 3.24, 7.036], [6.965, 0.191, 9.492], [0.266, 5.868, 16.346], [7.74, 4.78, 9.438], [1.843, 8.073, 8.51], [3.144, 2.26, 6.557], [7.152, 7.376, 11.015], [1.388, 6.0, 6.511], [6.446, 2.256, 10.798], [4.971, 0.527, 5.804], [0.301, 7.992, 12.208], [1.742, 9.541, 5.612], [8.428, 3.914, 10.617], [8.966, 5.626, 8.506], [6.983, 5.944, 10.284], [0.173, 4.59, 15.297], [0.643, 9.047, 7.969], [0.4, 2.81, 6.732], [10.481, 1.024, 10.344], [2.182, 4.626, 6.273], [2.42, 7.137, 15.548], [4.564, 0.603, 10.694], [7.006, 9.18, 5.559], [5.868, 2.868, 6.248], [1.496, 6.551, 8.042], [10.315, 5.756, 6.214], [1.81, 7.831, 11.658], [6.177, 8.316, 10.061], [8.16, 8.385, 6.392], [7.98, 2.569, 11.423], [4.883, 1.49, 16.263], [10.125, 0.452, 6.341], [8.85, 5.644, 6.882], [1.388, 1.726, 10.678], [0.329, 9.528, 6.431], [2.098, 8.139, 10.091], [4.987, 1.571, 8.308], [9.125, 1.52, 11.046], [2.946, 4.337, 13.395], [9.874, 1.693, 7.313], [10.486, 9.948, 10.667], [2.156, 9.228, 17.454], [2.157, 7.042, 5.534], [6.584, 7.655, 12.497], [4.468, 4.745, 13.835], [1.285, 4.187, 11.227], [8.618, 8.034, 10.87], [5.635, 9.435, 7.724], [4.702, 1.822, 6.715], [6.578, 3.609, 8.61], [3.113, 8.473, 7.586], [1.641, 4.956, 12.618], [8.969, 9.823, 12.856], [1.97, 3.516, 8.621], [2.116, 3.147, 10.259], [10.328, 1.296, 8.798], [8.047, 4.34, 6.418], [5.7, 1.205, 9.708], [7.188, 3.207, 7.14], [5.518, 9.542, 6.11], [3.559, 1.971, 21.778], [0.058, 0.5, 23.172], [3.524, 4.941, 19.378], [7.054, 1.97, 21.783], [5.303, 4.458, 23.548], [5.309, 6.899, 23.599], [7.226, 9.2, 14.977], [5.31, 9.707, 23.545], [10.434, 8.007, 17.947], [4.607, 4.073, 15.311], [8.799, 8.444, 20.011], [3.365, 9.62, 19.295], [3.381, 1.678, 13.679], [1.952, 2.072, 18.594], [0.055, 4.498, 21.591], [0.053, 7.222, 21.786], [0.064, 9.749, 21.587], [10.444, 0.152, 17.356], [1.811, 9.704, 23.542], [3.15, 2.616, 15.376], [3.556, 4.499, 21.593], [2.762, 8.691, 14.56], [0.056, 1.973, 21.785], [5.234, 2.286, 18.159], [4.629, 9.23, 17.459], [3.557, 7.219, 21.789], [8.804, 4.458, 23.547], [5.649, 5.826, 19.206], [7.061, 7.218, 21.78], [1.6, 7.056, 17.421], [7.189, 4.483, 19.438], [1.56, 5.634, 18.95], [1.811, 1.646, 23.595], [3.559, 0.5, 23.17], [6.013, 10.273, 16.415], [8.802, 6.902, 23.606], [8.802, 5.563, 18.852], [7.157, 8.636, 17.788], [6.557, 0.695, 18.178], [3.563, 9.744, 21.588], [7.057, 5.752, 23.175], [8.805, 3.088, 22.074], [5.31, 3.384, 19.922], [3.572, 6.701, 18.183], [1.335, 9.936, 15.063], [4.7, 9.085, 14.708], [7.056, 0.502, 23.174], [8.806, 8.338, 22.071], [5.257, 8.681, 19.869], [1.804, 4.454, 23.547], [8.81, 9.711, 23.539], [8.761, 3.272, 20.003], [10.499, 9.538, 19.307], [1.806, 8.335, 22.071], [1.822, 8.442, 19.961], [2.221, 1.253, 16.682], [7.577, 1.178, 15.62], [5.304, 1.651, 23.601], [5.306, 3.09, 22.073], [5.31, 8.336, 22.072], [1.8, 6.897, 23.601], [7.057, 9.748, 21.59], [0.052, 5.75, 23.177], [7.335, 9.745, 19.515], [1.958, 3.459, 20.041], [1.807, 3.088, 22.071], [3.554, 5.75, 23.178], [8.921, 0.385, 19.394], [8.804, 1.651, 23.6], [7.058, 4.496, 21.592], [10.429, 4.489, 19.453], [3.897, 1.047, 19.026], [1.554, 0.424, 19.553], [0.223, 3.02, 18.172], [9.176, 4.033, 15.487], [5.496, 3.835, 12.942], [6.068, 7.588, 14.523], [5.882, 0.547, 12.977], [4.654, 2.11, 12.218], [8.74, 6.927, 17.071], [5.459, 7.447, 18.027], [3.509, 3.505, 17.905], [4.897, 9.318, 11.936], [6.377, 6.631, 16.247], [7.912, 2.426, 13.032], [6.914, 3.425, 17.726], [4.72, 6.325, 13.773], [1.42, 3.563, 15.546], [7.686, 0.454, 13.786], [2.778, 8.798, 12.53], [8.848, 1.837, 17.643], [7.092, 3.443, 15.185]]}, "structure_after_r2SCAN": {"cell_angstrom": [10.5, 10.5, 29.0], "elements": "Si O O O O Si Si O O O Si O Si O O Si Si O Si Si O O O O O O O Si O O Si O O O O O O O Si O Si Si O O Si O Si O O O O Si O O O O Si O O O Si O O Si O O Si O O Si Si Si O Hf Hf O O O O O O O O Hf O Hf O O O O O Hf O Hf O Hf O O O O O Hf Hf O O Hf Hf O O O O O Hf Hf O O O O Hf Hf O O O O Hf Hf O O O O Hf Hf O O Hf Hf O Hf Hf O O O Hf O O O O O Sn O Sn Ca Sn O Ca O O O O O Sn O Ca Ca", "tags": "00000101101101110010101010110010110000110110010101101101111000011010010022122212111111222121212112212111221211122211112212211211122222211221221111111111111111111111", "positions_angstrom": [[2.89, 8.423, 5.969], [7.888, 6.806, 6.317], [8.286, 2.009, 7.296], [9.665, 8.575, 5.821], [4.387, 8.602, 5.394], [0.982, 10.236, 16.244], [6.776, 9.222, 8.851], [3.643, 3.071, 10.707], [0.278, 5.085, 13.468], [8.072, 8.752, 7.987], [9.607, 8.916, 11.594], [2.107, 6.2, 11.774], [1.938, 3.24, 7.036], [7.002, 0.187, 9.469], [0.116, 5.697, 16.174], [7.728, 4.754, 9.421], [1.843, 8.073, 8.51], [3.144, 2.26, 6.557], [7.099, 7.324, 10.933], [1.388, 6.0, 6.511], [6.472, 2.207, 10.77], [4.971, 0.527, 5.804], [0.246, 7.917, 12.132], [1.742, 9.541, 5.612], [8.402, 3.907, 10.621], [8.966, 5.626, 8.506], [6.902, 5.903, 10.199], [-0.074, 4.534, 15.021], [0.643, 9.047, 7.969], [0.4, 2.81, 6.732], [10.522, 0.957, 10.324], [2.182, 4.626, 6.273], [2.279, 6.921, 15.369], [4.574, 0.542, 10.639], [7.006, 9.18, 5.559], [5.868, 2.868, 6.248], [1.496, 6.551, 8.042], [10.315, 5.756, 6.214], [1.766, 7.741, 11.627], [6.138, 8.307, 10.021], [8.16, 8.385, 6.392], [8.006, 2.527, 11.399], [4.63, 1.284, 15.988], [10.125, 0.452, 6.341], [8.85, 5.644, 6.882], [1.505, 1.534, 10.576], [0.329, 9.528, 6.431], [2.115, 8.185, 10.09], [4.987, 1.571, 8.308], [9.252, 1.571, 11.085], [2.79, 4.269, 13.285], [9.874, 1.693, 7.313], [10.408, 9.879, 10.579], [1.944, 9.074, 16.95], [2.157, 7.042, 5.534], [6.517, 7.562, 12.402], [4.313, 4.658, 13.741], [1.16, 3.951, 11.168], [8.578, 7.937, 10.784], [5.635, 9.435, 7.724], [4.702, 1.822, 6.715], [6.578, 3.609, 8.61], [3.113, 8.473, 7.586], [1.508, 4.867, 12.454], [8.876, 9.75, 12.727], [1.97, 3.516, 8.621], [2.117, 3.027, 10.214], [10.328, 1.296, 8.798], [8.047, 4.34, 6.418], [5.719, 1.177, 9.692], [7.188, 3.207, 7.14], [5.518, 9.542, 6.11], [3.294, 1.715, 21.462], [-0.206, 0.245, 22.855], [3.273, 4.692, 19.09], [6.79, 1.715, 21.466], [5.039, 4.202, 23.232], [5.045, 6.643, 23.282], [7.137, 9.052, 14.803], [5.046, 9.452, 23.228], [10.188, 7.873, 17.629], [4.37, 3.969, 15.211], [8.53, 8.196, 19.697], [3.13, 9.412, 18.994], [3.202, 1.582, 13.501], [1.654, 1.821, 18.283], [-0.209, 4.243, 21.275], [-0.212, 6.966, 21.469], [-0.201, 9.494, 21.27], [10.188, 0.017, 17.116], [1.546, 9.449, 23.226], [2.865, 2.549, 15.169], [3.291, 4.243, 21.276], [2.632, 8.607, 14.682], [-0.208, 1.717, 21.468], [4.959, 2.07, 17.86], [4.367, 8.995, 17.172], [3.292, 6.964, 21.472], [8.54, 4.202, 23.23], [5.4, 5.604, 18.938], [6.796, 6.962, 21.463], [1.376, 6.892, 17.24], [6.935, 4.273, 19.144], [1.318, 5.431, 18.734], [1.546, 1.391, 23.278], [3.295, 0.245, 22.853], [5.796, 10.092, 16.141], [8.538, 6.647, 23.29], [8.545, 5.343, 18.556], [6.895, 8.43, 17.492], [6.26, 0.486, 17.971], [3.298, 9.489, 21.271], [6.792, 5.496, 22.859], [8.54, 2.832, 21.757], [5.02, 3.164, 19.612], [3.348, 6.466, 17.926], [0.974, 9.756, 14.716], [4.632, 8.943, 14.544], [6.791, 0.247, 22.857], [8.542, 8.082, 21.754], [5.011, 8.45, 19.577], [1.54, 4.199, 23.23], [8.546, 9.455, 23.222], [8.504, 3.036, 19.678], [10.21, 9.335, 19.036], [1.541, 8.08, 21.754], [1.58, 8.184, 19.553], [1.918, 1.094, 16.332], [7.383, 1.045, 15.505], [5.04, 1.395, 23.285], [5.041, 2.834, 21.757], [5.045, 8.08, 21.756], [1.536, 6.641, 23.284], [6.792, 9.492, 21.274], [-0.213, 5.495, 22.86], [7.057, 9.503, 19.23], [1.684, 3.197, 19.724], [1.543, 2.833, 21.755], [3.289, 5.494, 22.862], [8.642, 0.156, 19.163], [8.54, 1.395, 23.284], [6.793, 4.24, 21.275], [10.179, 4.273, 19.143], [3.601, 0.831, 18.7], [1.31, 0.164, 19.263], [-0.043, 2.834, 17.843], [8.857, 4.214, 15.153], [5.389, 3.735, 12.911], [5.979, 7.432, 14.359], [5.783, 0.484, 12.952], [4.589, 2.02, 12.164], [8.539, 6.694, 16.758], [5.224, 7.22, 17.755], [3.2, 3.27, 17.578], [4.759, 9.236, 11.931], [6.202, 6.379, 16.024], [7.852, 2.326, 12.994], [6.652, 3.21, 17.45], [4.607, 6.217, 13.61], [1.06, 3.379, 15.214], [7.612, 0.35, 13.686], [2.716, 8.587, 12.617], [8.545, 1.643, 17.515], [6.853, 3.355, 15.022]]}, "run_times": ["melt and quench of 2 cells with the learned potential PET-MAD, 64 runs (164 atoms): 2,916 to 5,098 s each on 4 vCPUs (AMD EPYC, Intel Xeon).", "r²SCAN relaxation, 128 runs (164 atoms): 119 to 1,020 s each on 16 vCPUs (AMD EPYC, Intel Xeon).", "HSE06 single point, 2 runs (164 atoms): 821 to 843 s each on 16 vCPUs (Intel Xeon)."]}